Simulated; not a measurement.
{"formula": "Zr2IrAl", "space_group": "P2_1/m", "property": "Bader charges", "method": {"name": "r²SCAN, with Bader's analysis of the density", "program": "our DFT code", "known_error": "In our tests on over 100 crystals, our DFT code's and VASP's mean charges of an element differed by 0.01 e in the median, and by about 0.3 e at most, in perchlorates, where our DFT code's match a calculation with all the electrons."}, "notes": ["A Bader charge is not an oxidation state: in a salt it's usually smaller, and in an alloy it also counts how the atoms share the space.", "Our own script averages the atoms' charges, and gives any maximum of the density on a bond between two like atoms of a non-metal or metalloid to those atoms.", "Electrons between the atoms, as in an electride, count as an atom's unless the density has a maximum there.", "The values leave out spin–orbit coupling."], "structure": {"cell": {"a": 5.68, "b": 4.353, "c": 6.758, "beta": 113.59}, "sites": [["Zr", "2e", 0.1695, 0.25, 0.4161], ["Zr", "2e", 0.2333, 0.25, 0.9183], ["Ir", "2e", 0.6477, 0.25, 0.3056], ["Al", "2e", 0.6622, 0.25, 0.7697]], "relaxed_in": "r²SCAN", "starting_structure": "a calculated one from the Alexandria database"}, "values": {"mean_charges_e": {"Zr": 1.45, "Ir": -3.02, "Al": 0.12}, "mean_basin_volumes_Å3": {"Zr": 15.2, "Ir": 29.8, "Al": 16.4}}, "ground_state": {"method": "r²SCAN", "program": "our DFT code", "energy_above_hull_meV_per_atom": 79, "magnetic_order": "none"}, "run_times": {"this_property": ["Our DFT code, r²SCAN single point with Bader charges (8 atoms, 560 k-points): 18 s on 16 vCPUs (Intel Xeon)."]}}